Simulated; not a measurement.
{"step": "(CH3)2NNH2* → N(CH3)2* + NH2*", "face": "Rh(111)", "about": "Part of a network of reactions for the thermal atomic layer deposition of Rh on itself. The slab was cut from the crystal at rev-vdW-DF2's lattice (a = 3.811 Å), and is 6.6 Å thick, with its lowest 50% of atoms held. In rev-vdW-DF2's tests of this slab with Cl, CO and an adatom, a finer k-mesh than the energies' moved an energy of adsorption by up to 0.01 eV (0.6%), a wider cell (where the site was the same) by 0.04 eV (2.1%), and more held layers by 0.06 eV (3.0%), where the percentages are of those energies' mean size. The clean slab has no moment in rev-vdW-DF2, but r²SCAN+rVV10 has a magnetic state that is 3 meV an atom lower, which isn't used.", "method": "Plane-wave PAW DFT in our DFT code. rev-vdW-DF2 made the structures and vibrations, from starts that learned potentials proposed, and r²SCAN+rVV10, optB88-vdW and RPBE are single points on those structures. optB88-vdW is close kin to rev-vdW-DF2, so their agreement shows little, and RPBE has no dispersion, so it binds large fragments too weakly. A star marks what is adsorbed. Each fragment is alone in its cell on a clean face, where a film that grows is crowded and rough. Energies are electronic, with no zero-point energy unless they say so. The slab is Rh64, with its lowest 32 atoms held, in a cell of 1.01 nm² by 22.5 Å, with a dipole correction. Its k-mesh is 2×2 shifted for structures and 3×3 shifted for energies, which are extrapolated from a Gaussian smearing of 0.2 eV. Each energy had a search for lower electronic states. rev-vdW-DF2's also tested for a magnet, and the other methods have spin only where it found one. Wavenumbers are with the slab held still, so by the reduced mass the stretch of a bond to one of its atoms is too low, by up to about half where that atom is much the lighter. Reactants and products are each at their lowest found, and apart, from runs that aren't among those timed here. Free molecules and solids were relaxed in rev-vdW-DF2 too, in cells and meshes of their own, and each method has one cutoff for them and the slab. Atoms count as bonded within 1.22 times the sum of their covalent radii plus 0.1 Å, and hollows of different stacking aren't told apart.", "search": "The learned potential PET-MAD began 18 scans and 40 guesses with the bonds half made, and refined the lowest, which it also tried at 24 other places. Another learned potential climbed from 32 copies of the lowest tops. DFT tried 1 of the lowest paths, and a lower one may exist. Moves between sites and conformers are taken to be faster than the step. One calculator jumped between all these structures, which is the likely cause of any warning on its trajectory's energy.", "known_errors": ["Against 15 barriers of small molecules on Ru, Rh, Ir and NiAl, derived from measurements (three are those of functionals that match molecular beams, one of them RPBE), the mean absolute error was 0.41 eV (46% of the mean size) in rev-vdW-DF2, 0.50 (55%) in r²SCAN+rVV10, 0.35 (39%) in optB88-vdW and 0.16 (18%) in RPBE. On average rev-vdW-DF2 put the 7 from the gas 0.56 eV (77%) too low, the 5 splittings on the surface 0.29 eV (31%) too low and the 3 recombinations 0.28 eV (22%) too high. In rev-vdW-DF2, 29 differences between them of over 0.2 eV (0.87 on average) were 58% off, and 86% had the right sign. So rev-vdW-DF2 missed our pass mark (0.2 eV and 25%, with differences under 50% off and 85% right in sign). RPBE met it. Trends between faces are barely tested. No measured case had a halogen, a precursor or a large ligand, or was on Mo or a silicide.", "A random 162 steps were searched again on PET-MAD alone, about three times as hard and from another seed. In rev-vdW-DF2 its top was over 0.1 eV lower (about 14% of a typical barrier) in 24, and that much higher in 11. Only 10 of the lower ones were converged saddles that lead to the products, and those were at most 0.5 eV lower.", "As a test of the program alone, VASP made r²SCAN+rVV10 single points on the same structures for 1099 steps of smaller fragments without spin. Its barriers differed from our DFT code's by a mean 0.004 eV (0.6% of their mean size), and by at most 0.03."], "outcome": "The top is a saddle that was converged on DFT's forces, with a negative curvature along its mode. DFT relaxations from its two sides gave the structures before and after it. Those could stop at 0.05 eV/Å, so either may be a shelf and no true minimum.", "top_above_the_reactants_eV": {"rev-vdW-DF2": 0.38, "r²SCAN+rVV10": 0.48, "optB88-vdW": 0.33, "RPBE": 0.33, "range": "0.15 eV, 39% of their mean size (0.15 eV without RPBE)"}, "top_above_the_free_molecule_eV": {"rev-vdW-DF2": -1.32, "r²SCAN+rVV10": -1.5, "optB88-vdW": -1.4, "RPBE": -0.03, "range": "1.47 eV, 138% of their mean size (0.18 eV without RPBE)", "signs": "too near zero to tell"}, "reaction_energy_eV": {"rev-vdW-DF2": -1.04, "r²SCAN+rVV10": -1.17, "optB88-vdW": -1.04, "RPBE": -0.96, "range": "0.21 eV, 20% of their mean size (0.13 eV without RPBE)", "signs": "agree"}, "rates": {"about": "By transition-state theory, at kT/h over the highest in free energy of the top and the two sides, with no tunnelling, diffusion or count of equivalent paths. Where two fragments meet, a constant is per site, and is to be multiplied by both coverages. The adsorbate's atoms vibrate harmonically on a rigid slab, with imaginary modes and those under 50 cm⁻¹ raised to that, which understates the entropy of what is loosely bound.", "°C": [200, 300, 400], "forward": {"rev-vdW-DF2_zero_point_change_to_the_top_eV": -0.13, "rev-vdW-DF2_prefactor_over_the_top_at_300_°C_per_s": "1.0e+13", "log10_rate_constant_per_s": {"rev-vdW-DF2": [10.2, 10.8, 11.2], "r²SCAN+rVV10": [9.1, 9.9, 10.4], "optB88-vdW": [10.8, 11.3, 11.6], "RPBE": [10.8, 11.2, 11.6], "range": [1.7, 1.4, 1.2], "range_without_RPBE": [1.7, 1.4, 1.2]}}, "backward": {"rev-vdW-DF2_zero_point_change_to_the_top_eV": -0.01, "rev-vdW-DF2_prefactor_over_the_top_at_300_°C_per_s": "1.2e+13", "log10_rate_constant_per_s": {"rev-vdW-DF2": [-2.0, 0.7, 2.6], "r²SCAN+rVV10": [-4.4, -1.3, 0.9], "optB88-vdW": [-1.4, 1.2, 3.0], "RPBE": [-0.6, 1.9, 3.6], "range": [3.8, 3.2, 2.7], "range_without_RPBE": [3.0, 2.5, 2.1]}}, "from_the_gas": {"about": "Of an ideal gas that is trapped at every collision, and then either leaves or takes this step, on 15 sites a nm².", "collisions_per_site_and_s_at_10_Pa": [10000.0, 9500.0, 8700.0], "log10_chance_per_collision": {"rev-vdW-DF2": [0.0, 0.0, 0.0], "r²SCAN+rVV10": [0.0, 0.0, 0.0], "optB88-vdW": [0.0, 0.0, 0.0], "RPBE": [-4.1, -4.1, -4.1], "range": [4.1, 4.1, 4.1], "range_without_RPBE": [0.0, 0.0, 0.0]}}}, "in_rev-vdW-DF2": {"apart": {"(CH3)2NNH2*": "N to 1 Rh (×2)", "N(CH3)2*": "N to 2 Rh", "NH2*": "N to 2 Rh"}, "along_the_path": {"before": {"eV_against_the_top_on_the_structures_mesh": -0.38, "parting_N5–N10_Å": 1.49, "bonded": "N to 1 Rh (×2)"}, "top": {"eV_against_the_top_on_the_structures_mesh": 0.0, "parting_N5–N10_Å": 2.12, "bonded": "N to 1 Rh (×2)"}, "after": {"eV_against_the_top_on_the_structures_mesh": -1.39, "parting_N5–N10_Å": 5.39, "bonded": "N to 2 Rh (×2)"}}, "at_the_top": {"bonds_to_the_slab_Å": {"N5–Rh(s)": [2.0], "N10–Rh(s)": [1.95]}, "own_bonds_Å": {"C1–N5": 1.46, "N5–C6": 1.46}, "bader_charge_e": -0.09, "bader_charges_e": {"C1": 0.31, "N5": -0.77, "C6": 0.31, "N10": -0.82}, "work_function_eV": {"clean": 5.43, "with_it": 4.09}, "d_band_centre_of_the_bonded_atoms_when_clean_eV": -1.77, "largest_move_of_a_slab_atom_Å": 0.19, "wavenumbers_cm-1": "131i 64 106 139 208 217 255 275 284 325 495 508 529 682 700 882 994 1043 1079 1142 1179 1363 1380 1392 1405 1409 1420 1438 2864 2868 2925 2930 2943 2946 3329 3449", "structure_Å": "C1 0.00 0.00 2.93; H2 0.53 0.83 2.43; H3 0.70 -0.86 2.98; H4 -0.27 0.30 3.96; N5 -1.18 -0.37 2.17; C6 -2.09 -1.22 2.93; H7 -3.08 -1.26 2.43; H8 -1.70 -2.25 2.97; H9 -2.21 -0.83 3.96; N10 -2.24 1.46 2.07; H11 -1.62 2.06 2.61; H12 -3.08 1.21 2.61; Rh(s) -1.04 -0.62 0.19; Rh(s) -2.38 1.70 0.14"}}, "notes": ["No barrier was sought between the gas and its adsorbed state."], "run_times": ["a search for a fragment's poses with the learned potential PET-MAD (76 atoms): 372 s on 16 vCPUs (AMD EPYC).", "a search for a step's saddles with the learned potential PET-MAD (76 atoms): 1,778 s on 16 vCPUs (AMD EPYC).", "rev-vdW-DF2 search for a saddle and its ends in our DFT code, with the learned potential PET-MAD choosing the steps (76 atoms): 533 s on 16 vCPUs (AMD EPYC).", "rev-vdW-DF2 relaxation of a slab in our DFT code (64 atoms): 27 s on 16 vCPUs (AMD EPYC).", "rev-vdW-DF2 single point on a slab in our DFT code, with a search for lower electronic states, 3 runs (64 to 76 atoms): 21 to 451 s each on 16 vCPUs (AMD EPYC).", "r²SCAN+rVV10 single point on a slab in our DFT code, with a search for lower electronic states, 2 runs (64 to 76 atoms): 103 to 194 s each on 16 vCPUs (AMD EPYC).", "optB88-vdW single point on a slab in our DFT code, with a search for lower electronic states, 2 runs (64 to 76 atoms): 43 to 54 s each on 16 vCPUs (AMD EPYC).", "RPBE single point on a slab in our DFT code, with a search for lower electronic states, 2 runs (64 to 76 atoms): 26 to 61 s each on 16 vCPUs (AMD EPYC).", "searches for saddles and their ends with a learned potential, and not DFT (76 atoms): 16 s on one shared H100.", "rev-vdW-DF2 force constants of an adsorbate by finite differences in our DFT code, 2 runs (76 atoms): 549 to 796 s each on 16 vCPUs (AMD EPYC)."]}